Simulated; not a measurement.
{"material": "amorphous As₄₄Se₅₆", "family": "infrared chalcogenide glasses", "design": {"base": "As", "second": "Se", "second_percent": 56, "third": null, "third_percent": 0, "fourth": null, "fourth_percent": 0}, "nominal_atomic_percent": {"As": 44.0, "Se": 56.0}, "method": "One cell of this glass, which learned potentials quenched from the melt and DFT then relaxed. One cell's values scatter about the glass's. The melts were cooled under a load, which was chosen to bring six trial glasses near their measured densities. So fast a quench leaves more disorder than a real glass has, and the composition may really crystallise or unmix. The cells were relaxed in r²SCAN+rVV10 at one k-point, without spin, first by VASP and then more tightly by our DFT code, which moved this cell's atoms by up to 1.34 Å. The density, the neighbours, the spectrum and HSE06's levels are our DFT code's, of the cells as it left them. The moduli, the formation energy and any dielectric constant are VASP's, of the cells as VASP had left them. A cell counts as relaxed if no force is over 0.15 eV/Å. A learned potential proposes how the ions follow a strain or a field, and directions in which it slides are pinned. That can leave one cell's modulus a fifth too high. The moduli are Voigt's averages, an upper bound. Neighbours are counted within 0.4 Å of the sum of their covalent radii but not across four-membered rings, and their means are over the atoms. The mean bond length averages each kind of bond's median. The formation energy is from the elements' crystals and molecules, whose runs had their own cutoff and k-meshes, with no correction. The electrons' responses are plain r²SCAN's. The spectrum is our DFT code's, of independent electrons on a 2×2×2 mesh, with the empty bands raised by HSE06's shift. Tauc's line is fitted where α is 100,000 to 400,000 per cm. The index is at 1550 nm, from that spectrum alone. The index leaves out the defects' absorption, below the Tauc gap or under 0.25 eV in r²SCAN. From that cut up to the foot of the range of Tauc's fit, or to 0.2 eV above the cut if that is higher, ε₂ is capped by a curve of Tauc's form, (1 − cut/E)², which is scaled to meet the spectrum there, so that ε₂ falls to zero with no step. That shape is a choice. The cut, and the share of ε₂ that the cap keeps, are the whole glass's. A nearly gapless cell's index can be a fifth from the others'. In plain r²SCAN this cell's gap is 0.27 eV at Γ, but 0.20 eV on the spectrum's mesh, so a gap at Γ overstates its band gap.", "check_against_measurements": {"summary": "Against measurements on chalcogenide films and glasses, this method's mean error, and its root-mean-square error in a change, were: density 3% low and 4% (32 cases, and 1 with no value); Young's modulus 14% low and 20% (32 cases); index 7% high and 11% (18 cases); dielectric constant κ 4% high and 24% (8 cases, and 2 with no value); Tauc gap 22% low and 29% (27 cases). Over amorphous materials of all sorts, they were 1% high and 2% for 50 bond lengths, and 1% high and 13% for 53 coordination numbers. Between like materials the Tauc gap did no better than predicting no change. There were too few cases to judge dielectric constant κ. No formation energy or thermal conductivity was compared. The check didn't have the cap on the spectrum, or our DFT code's relaxation, spectra and levels, so the errors with those are untested.", "properties": {"density": {"bar": "met", "least_change_taken_as_resolved": "10%"}, "Young's modulus": {"bar": "missed, with an error in a change of 20%, against a bar of 13% and 44% for predicting no change", "least_change_taken_as_resolved": "22%"}, "refractive index": {"bar": "missed, with an error in a change of 11%, against a bar of 3.5% and 22% for predicting no change", "least_change_taken_as_resolved": "13%"}, "mean bond length": {"bar": "missed, with an error in a change of 2.7% among films, against a bar of 2% and 22% for predicting no change", "least_change_taken_as_resolved": "4%"}, "mean coordination number": {"bar": "missed, with an error in a change of 13% (15% among films), against a bar of 10% and 69% for predicting no change", "least_change_taken_as_resolved": "17%"}}, "failed": {"Tauc gap, between like materials": "an error in a change of 29%, against a bar of 9% and 24% for predicting no change"}}, "atoms_in_the_cell": {"As": 44, "Se": 56}, "density_g_per_cm3": 4.338, "youngs_modulus_gpa": null, "mean_coordination": 2.46, "mean_bond_length_angstrom": 2.431, "formation_energy_ev_per_atom": -0.02, "refractive_index": 2.839, "tauc_gap_ev": 1.549, "bulk_modulus_gpa": null, "shear_modulus_gpa": null, "hse06_gap_between_levels_at_gamma_ev": 0.523, "failures": ["It gave no response to a field. As VASP had left it, its gap in r²SCAN is under 0.25 eV, which is too narrow for a finite field."], "structure_from_the_learned_potential": {"cubic_cell_side_angstrom": 14.253, "positions_angstrom": {"As": [[1.525, 8.674, 5.994], [4.325, 10.826, 0.903], [4.591, 7.37, 6.873], [6.214, 2.876, 4.339], [12.635, 7.892, 4.2], [4.924, 2.117, 7.774], [6.16, 7.58, 0.48], [3.298, 6.146, 12.924], [1.218, 0.488, 0.916], [3.055, 5.527, 2.38], [1.011, 4.267, 1.616], [1.251, 2.89, 3.677], [2.145, 2.658, 8.78], [12.397, 13.001, 13.623], [8.718, 12.363, 10.108], [7.163, 13.166, 4.243], [11.505, 13.015, 2.801], [8.274, 8.907, 11.239], [11.075, 7.122, 12.296], [4.262, 14.197, 0.787], [5.065, 11.569, 6.762], [7.55, 7.669, 4.545], [10.14, 5.502, 2.645], [1.963, 6.08, 9.454], [4.678, 4.274, 1.014], [5.92, 4.371, 7.494], [4.991, 13.631, 9.833], [1.005, 12.637, 11.307], [13.998, 5.148, 10.312], [0.155, 7.705, 12.962], [13.23, 6.554, 6.275], [11.0, 13.286, 9.668], [8.782, 1.981, 2.618], [0.079, 11.067, 8.599], [9.238, 1.691, 11.286], [12.825, 13.187, 6.377], [9.807, 9.118, 13.209], [6.617, 12.744, 12.967], [13.506, 2.65, 6.758], [11.627, 2.859, 0.655], [8.71, 11.23, 4.077], [7.274, 1.436, 8.366], [5.917, 10.225, 8.731], [10.145, 7.446, 7.274]], "Se": [[9.78, 11.541, 1.925], [10.172, 3.873, 11.567], [0.15, 5.31, 12.699], [0.729, 8.365, 3.743], [13.936, 0.62, 13.302], [5.177, 4.825, 5.265], [12.9, 8.202, 11.097], [2.034, 2.661, 0.145], [9.783, 8.378, 5.043], [7.04, 2.408, 10.544], [13.283, 12.098, 1.403], [1.88, 10.69, 10.151], [10.411, 3.331, 3.762], [3.363, 0.406, 11.097], [5.02, 1.206, 5.583], [4.581, 2.436, 2.591], [13.657, 4.024, 4.713], [0.185, 13.417, 9.144], [12.0, 1.069, 5.642], [5.126, 11.298, 10.697], [12.356, 11.623, 4.581], [14.182, 1.032, 2.854], [3.67, 13.129, 7.877], [1.871, 4.68, 7.479], [2.319, 8.14, 11.945], [1.27, 1.399, 6.766], [8.669, 7.569, 0.389], [10.878, 12.299, 7.48], [2.996, 7.416, 0.968], [7.256, 12.579, 6.614], [12.424, 6.3, 2.391], [9.401, 6.88, 10.574], [11.992, 2.669, 12.505], [8.995, 12.553, 12.498], [3.57, 12.402, 13.458], [12.283, 8.525, 7.481], [4.088, 8.635, 8.839], [5.664, 6.7, 12.561], [1.243, 11.051, 6.439], [9.018, 0.433, 4.485], [6.91, 7.996, 6.852], [11.196, 5.333, 6.699], [13.335, 11.335, 12.204], [3.564, 4.782, 10.55], [6.638, 10.821, 0.172], [6.873, 9.762, 3.496], [10.096, 0.999, 0.795], [10.016, 4.643, 0.411], [0.12, 2.79, 10.142], [4.163, 12.564, 2.574], [6.631, 0.254, 0.394], [6.511, 5.58, 1.871], [8.067, 3.358, 7.058], [10.326, 1.295, 9.147], [9.649, 10.168, 9.737], [3.735, 8.753, 5.068]]}}, "structure_relaxed_by_dft": {"cubic_cell_side_angstrom": 14.349, "positions_angstrom": {"As": [[1.662, 8.813, 6.127], [4.426, 10.629, 0.145], [4.843, 7.607, 7.033], [6.344, 3.057, 4.541], [12.886, 7.85, 4.264], [4.957, 2.34, 7.932], [6.293, 7.781, 0.597], [3.186, 6.452, 13.356], [1.413, 0.424, 0.805], [3.029, 5.503, 2.523], [1.134, 4.132, 1.601], [1.391, 2.721, 3.639], [2.402, 2.664, 8.995], [12.455, 13.232, 13.687], [8.661, 12.406, 10.164], [7.123, 13.287, 4.298], [11.541, 13.063, 2.855], [8.246, 8.829, 11.115], [11.053, 7.232, 12.408], [4.467, 13.811, 1.295], [4.964, 11.781, 6.809], [7.763, 7.742, 4.811], [10.31, 5.521, 2.723], [2.153, 5.941, 9.561], [4.824, 4.475, 1.159], [5.897, 4.622, 7.632], [4.776, 13.919, 9.72], [0.75, 12.059, 11.24], [14.184, 5.101, 10.367], [14.312, 7.68, 13.064], [13.487, 6.501, 6.304], [10.857, 13.387, 9.555], [8.871, 2.003, 2.693], [14.105, 11.355, 8.123], [9.323, 1.907, 11.516], [12.718, 13.209, 6.408], [9.624, 9.217, 13.146], [6.702, 12.968, 12.955], [13.756, 2.578, 6.776], [11.787, 2.817, 0.74], [8.693, 11.347, 4.176], [7.377, 1.626, 8.571], [5.754, 10.615, 8.938], [10.458, 7.484, 7.328]], "Se": [[9.736, 11.647, 2.032], [10.482, 3.996, 11.683], [0.085, 5.283, 12.777], [0.934, 8.215, 3.903], [14.228, 0.493, 13.252], [5.296, 5.063, 5.37], [12.888, 8.196, 11.163], [2.335, 2.576, 0.158], [10.059, 8.431, 5.107], [7.062, 2.518, 10.769], [13.238, 12.181, 1.344], [0.986, 10.123, 9.829], [10.406, 3.377, 3.943], [3.086, 0.802, 10.81], [4.902, 1.508, 5.726], [4.934, 2.568, 2.6], [13.931, 3.898, 4.697], [0.214, 13.431, 9.288], [12.384, 1.013, 5.426], [4.476, 11.671, 10.655], [12.43, 11.647, 4.611], [0.069, 0.881, 2.734], [3.479, 13.368, 7.765], [2.002, 4.705, 7.54], [2.151, 8.301, 12.161], [1.386, 1.331, 6.868], [8.654, 7.475, 0.164], [10.546, 12.673, 7.301], [2.864, 7.484, 1.178], [7.086, 12.896, 6.704], [12.619, 6.241, 2.467], [9.539, 6.858, 10.559], [12.162, 2.601, 12.661], [9.094, 12.947, 12.48], [3.655, 12.766, 13.61], [12.649, 8.462, 7.578], [4.158, 8.794, 8.986], [5.533, 6.871, 12.847], [1.318, 11.203, 6.226], [9.018, 0.427, 4.568], [7.111, 8.428, 7.039], [11.437, 5.319, 6.786], [12.956, 11.415, 12.192], [3.585, 4.392, 10.571], [6.78, 10.756, 13.911], [7.078, 9.668, 3.515], [10.235, 0.969, 0.917], [10.171, 4.597, 0.509], [0.21, 2.788, 10.223], [4.549, 11.63, 2.357], [6.739, 0.006, 0.579], [6.525, 5.867, 2.123], [8.072, 3.564, 7.263], [10.197, 1.373, 9.305], [9.692, 10.245, 9.797], [3.882, 8.906, 5.201]]}}, "structure_as_vasp_had_left_it": {"cubic_cell_side_angstrom": 14.361, "positions_angstrom": {"As": [[1.549, 8.791, 6.068], [4.484, 10.808, 0.693], [4.639, 7.534, 6.853], [6.27, 2.947, 4.451], [12.729, 7.922, 4.236], [5.016, 2.356, 7.919], [6.22, 7.59, 0.502], [3.148, 6.233, 13.283], [1.349, 0.412, 0.856], [2.991, 5.445, 2.478], [1.0, 4.14, 1.651], [1.334, 2.757, 3.699], [2.261, 2.737, 8.836], [12.519, 12.966, 13.762], [8.668, 12.469, 10.146], [7.217, 13.314, 4.405], [11.588, 13.05, 2.939], [8.205, 8.888, 11.12], [11.068, 7.285, 12.349], [4.378, 14.197, 0.766], [4.897, 11.913, 6.81], [7.504, 7.718, 4.541], [10.209, 5.511, 2.641], [2.148, 6.032, 9.606], [4.685, 4.278, 1.075], [5.973, 4.614, 7.5], [5.009, 13.931, 9.932], [0.991, 12.786, 11.427], [14.19, 5.108, 10.409], [14.352, 7.708, 13.037], [13.327, 6.672, 6.356], [10.927, 13.423, 9.659], [8.895, 1.878, 2.723], [0.167, 11.047, 8.726], [9.383, 1.974, 11.389], [12.876, 13.241, 6.453], [9.58, 9.216, 13.18], [6.749, 12.836, 13.013], [13.66, 2.617, 6.755], [11.779, 2.811, 0.742], [8.69, 11.311, 4.237], [7.435, 1.701, 8.441], [5.816, 10.425, 8.64], [10.182, 7.409, 7.188]], "Se": [[9.731, 11.703, 2.101], [10.578, 4.034, 11.615], [14.333, 5.294, 12.817], [0.75, 8.397, 3.829], [14.013, 0.515, 13.456], [5.197, 4.951, 5.266], [12.943, 8.219, 11.107], [2.115, 2.606, 0.132], [9.85, 8.249, 4.897], [7.182, 2.707, 10.596], [13.288, 12.085, 1.473], [2.0, 10.881, 10.298], [10.38, 3.386, 3.881], [3.404, 0.571, 11.264], [4.97, 1.385, 5.748], [4.749, 2.406, 2.591], [13.869, 3.957, 4.706], [14.358, 13.402, 9.248], [12.334, 1.002, 5.466], [5.232, 11.473, 10.656], [12.461, 11.634, 4.691], [0.092, 0.83, 2.85], [3.572, 13.42, 8.07], [1.917, 4.755, 7.561], [2.21, 8.163, 12.127], [1.334, 1.42, 6.864], [8.617, 7.373, 0.056], [10.761, 12.576, 7.435], [2.88, 7.379, 1.088], [7.12, 12.872, 6.805], [12.514, 6.298, 2.44], [9.515, 6.93, 10.531], [12.166, 2.593, 12.678], [9.109, 12.847, 12.489], [3.727, 12.495, 13.475], [12.265, 8.581, 7.514], [4.1, 8.679, 8.893], [5.497, 6.662, 12.762], [1.253, 11.168, 6.528], [9.155, 0.383, 4.652], [6.964, 8.192, 6.841], [11.356, 5.332, 6.734], [13.675, 11.315, 12.457], [3.659, 4.595, 10.595], [6.827, 10.824, 0.005], [6.931, 9.824, 3.473], [10.281, 0.913, 0.92], [10.16, 4.566, 0.43], [0.231, 2.788, 10.299], [4.439, 12.448, 2.474], [6.75, 0.212, 0.308], [6.504, 5.612, 1.945], [8.138, 3.58, 7.025], [10.32, 1.376, 9.22], [9.624, 10.275, 9.744], [3.759, 9.001, 5.128]]}}, "notes_on_the_results": {"why_null": "Values of youngs_modulus_gpa, bulk_modulus_gpa and shear_modulus_gpa that aren't known to be sound are left out."}, "run_times": ["melt and quench on a learned NEP in LAMMPS, and an anneal on PET-MAD-S 1.6, 6 runs (100 atoms): 860 to 1,856 s each on 4 vCPUs (AMD EPYC).", "r²SCAN+rVV10 relaxation in our DFT code, 6 runs (100 atoms): 156 to 411 s each on 8 vCPUs (Intel Xeon).", "r²SCAN optical spectrum and HSE06 levels in our DFT code, 6 runs (100 atoms): 120 to 185 s each on 16 vCPUs (AMD EPYC, Intel Xeon)."]}